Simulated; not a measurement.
{"formula": "C2H12F6N2O6P2U2", "space_group": "P-1", "property": "magnetic ground state among collinear orders", "method": {"name": "r²SCAN+rVV10", "program": "dft", "known_error": "On compounds of Ce, Yb and the actinides in our tests, it told rightly whether a magnet has a net moment or is an antiferromagnet in 29 of 41, and gave moments to 30 of 43 that have no magnetic order."}, "notes": ["The moments are spins alone, and a site's is that within a sphere whose radius is about 0.4 of its atom's shortest bond.", "The values with spin–orbit coupling rest on a further run, with no atom moved and the spins started along c. All the others leave it out.", "A partly filled 5f shell has several states in r²SCAN, and a calculation can end in one that is up to 0.1 eV per atom above the lowest, with another gap and another ranking of the magnetic orders.", "The moments on uranium are the spins alone, without the orbital moment, which opposes the spin and is usually as large or larger. The real moments on uranium, and their order, may be quite different, or they may vanish.", "r²SCAN puts the filled 5f levels of uranium too high and the empty ones too low, so the real gap may be much wider than r²SCAN's.", "With spin–orbit coupling a gap in r²SCAN+rVV10 is usually too narrow, so it needn't be nearer the real one than the gap without."], "caution": "Some of these results are doubtful; see the notes after them.", "structure": {"cell": {"a": 6.305, "b": 7.205, "c": 7.768, "alpha": 90.41, "beta": 106.42, "gamma": 110.98}, "sites": [["N", "2i", 0.0955, 0.4336, 0.3087], ["H", "2i", -0.05, 0.2752, 0.4973], ["H", "2i", 0.0135, 0.3168, 0.2067], ["H", "2i", 0.1192, 0.5663, 0.2529], ["H", "2i", 0.2323, 0.6141, 0.6502], ["H", "2i", 0.2639, 0.4394, 0.3755], ["H", "2i", 0.3766, 0.1069, 0.4382], ["U", "2i", 0.4126, 0.2249, 0.8939], ["C", "2i", 0.0522, 0.5921, 0.5683], ["P", "2i", 0.2315, 0.0023, 0.2676], ["O", "2i", 0.0232, 0.0787, 0.7214], ["O", "2i", 0.2634, 0.156, 0.1329], ["O", "2i", 0.3115, 0.8321, 0.2356], ["F", "2i", 0.2805, 0.4904, 0.9556], ["F", "2i", 0.3128, 0.879, 0.8835], ["F", "2i", 0.4185, 0.3893, 0.6597]], "relaxed_in": "r²SCAN+rVV10", "starting_structure": "a measured one from the Crystallography Open Database"}, "values": {"magnetic_order": "ferromagnetic", "kind_of_order_is_decided_in_this_method": false, "net_moment_μB_per_formula_unit": 2.0, "magnetisation_T": 0.15, "site_moments_μB": {"U": 1.65}, "with_spin_orbit": {"sizes_of_spin_moments_μB": {"U": 1.57}, "net_spin_moment_μB_per_formula_unit": 1.91}, "without_it_on_the_same_k_points": {"sizes_of_spin_moments_μB": {"U": 1.65}, "net_spin_moment_μB_per_formula_unit": 2.0}, "list_of_orders": [{"order": "spins opposed in all of the U–U pairs at 3.92 Å, none at 4.01 Å and none at 6.68 Å", "energy_meV_per_magnetic_atom": -0.1}, {"order": "parallel spins", "energy_meV_per_magnetic_atom": 0}, {"order": "spins opposed in all of the U–U pairs at 3.92 Å, none at 4.01 Å and all at 6.68 Å", "energy_meV_per_magnetic_atom": 0.0}, {"order": "spins opposed in none of the U–U pairs at 3.92 Å, none at 4.01 Å and all at 6.68 Å", "energy_meV_per_magnetic_atom": 0.0}]}, "ground_state": {"method": "r²SCAN+rVV10", "program": "dft", "energy_above_hull_meV_per_atom": 40}, "notes_on_the_results": {"notes": ["The formula unit of a net moment is CH6F3NO3PU.", "By their coarse meshes of k-points, the list's energies can be several meV off.", "The lowest orders that were compared lie within 1 meV per magnetic atom of each other, so in this method the crystal would order only below about 10 K, if at all, unless other pairs of spins couple more strongly.", "The magnetic order is undecided, since the lowest states are too close to rank with confidence. One of them has opposed spins and no net moment, and the values are for another.", "This is the lowest state found from 17 collinear starts. The list's distances and energies, per U, are from rougher runs with fewer k-points, on the structure relaxed from parallel spins. With the full k-points, and relaxed only where that promised a gain, the best other state lies within 0.1 meV per U of it. The gap depends on the order: in r²SCAN+rVV10 and on the same k-points, another state, with opposed spins and no net moment, has a gap that is 0.05 eV wider. In the rougher runs, an opposed order at +0.5 meV per U has a gap in r²SCAN+rVV10 that is 0.11 eV wider than parallel spins'. The list leaves out further states, from +0.5 up."]}}